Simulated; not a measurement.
{"formula": "MgMn2Ge4O12", "space_group": "C2", "property": "refractive index and optical absorption", "method": {"name": "r²SCAN+U by independent particles, moved to HSE06's gap, without excitons, local fields, phonons or spin–orbit coupling", "program": "dft", "known_error": "We have no test on magnets, and in our tests on 54 other crystals with direct gaps over 1.2 eV, it missed the refractive index measured below the gap by 3% on average."}, "notes": ["The onsets share the error of HSE06's gap. In our tests on 44 magnetic insulators of 3d metals, HSE06 missed the measured gap, mostly an edge of absorption, by 0.7 eV on average, and was usually too wide.", "The remaining notes are on the crystal's structure and ground state.", "In our tests on oxides, the gap in r²SCAN with a U missed measured ones by 0.5 eV on average, and was about as often too wide as too narrow.", "r²SCAN+U can choose the wrong magnetic order, or give one to a crystal that really has none."], "caution": "Some of these results are doubtful; see the notes after them.", "values": {"refractive_index_at_long_wavelengths": 1.85, "electronic_permittivity": 3.41, "refractive_index_at_589_nm": 1.89, "refractive_index_at_589_nm_by_polarisation": {"nearly perpendicular to the ab plane": 1.79, "along b": 1.93, "at 6° from a": 1.95}, "birefringence_at_long_wavelengths": 0.139, "birefringence_at_589_nm": 0.163, "abbe_number": 21, "onset_of_direct_absorption_at_1_per_μm_eV": 3.1, "onset_above_band_gap_eV": 0.37, "onset_of_direct_absorption_at_10_per_μm_eV": 4.63, "direct_absorption_at_589_nm_per_μm": 0, "efficiency_of_an_ideal_solar_cell_0.5_μm_thick_by_direct_absorption_percent": 4.4}, "structure": {"cell": {"a": 9.841, "b": 8.628, "c": 5.644, "beta": 108.42}, "sites": [["Mg", "2a", 0, -0.0014, 0], ["Mn", "2a", 0, 0.3647, 0], ["Mn", "2b", 0, 0.1934, 0.5], ["Ge", "4c", 0.1993, 0.6846, 0.9763], ["Ge", "4c", 0.2041, 0.8681, 0.4884], ["O", "4c", 0.1106, 0.3543, 0.4105], ["O", "4c", 0.112, 0.185, 0.9217], ["O", "4c", 0.121, 0.0473, 0.4079], ["O", "4c", 0.1259, 0.7736, 0.6866], ["O", "4c", 0.1332, 0.8041, 0.1703], ["O", "4c", 0.1492, 0.4954, 0.9884]], "relaxed_in": "r²SCAN+U (U = 1.7 eV on Mn)", "starting_structure": "a calculated one from the Materials Project"}, "ground_state": {"method": "r²SCAN+U", "program": "dft", "energy_above_hull_meV_per_atom": 65, "magnetic_order": "ferromagnetic", "kind_of_order_is_decided_in_this_method": false}, "notes_on_the_results": {"notes": ["Every transition is moved up by 1.58 eV, which makes the least direct gap 2.76 eV, as in HSE06. The band gap in HSE06 is 2.73 eV, and without phonons nothing is absorbed between the two.", "The transition across r²SCAN+U's least direct gap, at Γ, is weak: its Kane energy 2|p|²/m is 0.04 eV, as a mean over polarisations. The first transition at that point whose mean Kane energy is 1 eV or more lies 3.01 eV higher.", "Direct absorption that is under 1 per μm, but can still matter in a thick piece, begins at the least direct gap of 2.76 eV.", "Some polarisation reaches 1 per μm at 2.89 eV, and at 3.24 eV all of them do, a spread of 0.34 eV. The first polarisation lies at 49° from a and the last at 6° from c, 53° apart.", "Up to 10 eV, the mean ε₂, smoothed by 0.1 eV, has peaks of 0.49 at 3.7 eV, 1.3 at 4.9 eV and 3.2 at 7.3 eV.", "Sunlight (AM1.5G) offers 3.7 mA/cm² above the band gap of 2.73 eV, of which a film 500 nm thick on a mirror, with no reflection at its front, absorbs 2.0. With only the radiative loss of a perfect absorber with that gap, a film's efficiency would be 4.4%. That is as uncertain as the absorption near the edge.", "The shift exceeds the gap that it corrects, so the strength of the absorption near the edge is uncertain. Where that absorption is strong, the index is uncertain too, even at long wavelengths. In a magnet one shift for all transitions is crude, and those within an ion's own shell, which colour many such crystals, are missing.", "The remaining notes are on the crystal's structure and ground state.", "The magnetic order is undecided, since the lowest states are too close to rank with confidence.", "The gap depends on the order: in r²SCAN+U and on the same k-points, another state, with opposed spins and no net moment, has a gap that is 0.07 eV wider."]}, "run_times": {"this_property": ["HSE06 single point with band energies (19 atoms, 36 k-points, bands at 7 k-points, spin-polarised): 59 s on 16 vCPUs (AMD EPYC).", "r²SCAN+U single point with independent-particle optics (19 atoms, 240 k-points, 150 bands, k·p interpolation between the k-points, spin-polarised): 2.1 min on 16 vCPUs (AMD EPYC).", "r²SCAN+U single point with independent-particle optics (19 atoms, 240 k-points, 1 k-point for the optics, 35 empty bands, spin-polarised): 86 s on 16 vCPUs (AMD EPYC).", "Together these used 72 vCPU-minutes."]}}